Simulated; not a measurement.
{"formula": "Na2HgF6", "space_group": "Pnnm", "property": "magnetic ground state among collinear orders", "method": {"name": "r²SCAN", "program": "dft", "known_error": "On insulators without a U in our tests, it told rightly whether a magnet has a net moment or is an antiferromagnet in 124 of 135, missed measured ordered moments by 0.4 μB on average, and gave an order to 9 of 22 that really have none. Its competing phases and elements may have used any of our builds. Put on one zero, their energies agreed within 0.13 meV per atom in nine of ten, but about one magnetic run in fifty ended in another state."}, "notes": ["The moments are spins alone, and a site's is that within a sphere whose radius is about 0.4 of its atom's shortest bond.", "A label such as F1 counts that element's sites, in the structure's order.", "The values with spin–orbit coupling rest on a further run, with no atom moved and the spins started along c. All the others leave it out.", "The gap of a halide in r²SCAN is typically 25 to 35% too narrow, by our tests."], "caution": "Some of these results are doubtful; see the notes after them.", "structure": {"cell": {"a": 5.166, "b": 5.854, "c": 9.423}, "sites": [["Na", "4e", 0, 0, 0.1886], ["Hg", "2c", 0, 0.5, 0], ["F", "4g", 0.2005, 0.1925, 0], ["F", "8h", 0.2161, 0.6568, 0.1585]], "relaxed_in": "r²SCAN", "starting_structure": "a calculated one from the Alexandria database"}, "values": {"magnetic_order": "ferromagnetic", "kind_of_order_is_decided_in_this_method": true, "net_moment_μB_per_formula_unit": 2.0, "magnetisation_T": 0.16, "site_moments_μB": {"Hg": 0.58, "F1": 0.24, "F2": 0.23}, "with_spin_orbit": {"sizes_of_spin_moments_μB": {"Hg": 0.58, "F": 0.23}, "net_spin_moment_μB_per_formula_unit": 1.96}, "without_it_on_the_same_k_points": {"sizes_of_spin_moments_μB": {"Hg": 0.58, "F": 0.24}, "net_spin_moment_μB_per_formula_unit": 2.0}, "list_of_orders": [{"order": "parallel spins", "energy_meV_per_magnetic_atom": 0}, {"order": "spins opposed in all of the Hg–Hg pairs at 5.17 Å, none at 5.85 Å and half at 6.12 Å", "energy_meV_per_magnetic_atom": 1.4}, {"order": "spins opposed in none of the Hg–Hg pairs at 5.17 Å, none at 5.85 Å and half at 6.12 Å", "energy_meV_per_magnetic_atom": 1.4}, {"order": "spins opposed in none of the Hg–Hg pairs at 5.17 Å, all at 5.85 Å and half at 6.12 Å", "energy_meV_per_magnetic_atom": 1.8}]}, "ground_state": {"method": "r²SCAN", "program": "dft", "energy_above_hull_meV_per_atom": 20}, "notes_on_the_results": {"notes": ["By their coarse meshes of k-points, the list's energies can be several meV off.", "This is the lowest state found from seven collinear starts. The list's distances and energies, per Hg, are from rougher runs with fewer k-points, on the structure relaxed from parallel spins. With the full k-points, and relaxed only where that promised a gain, the best other state of short period (spins opposed in all of the pairs at 5.17 Å, all at 5.85 Å and half at 6.12 Å) lies 2.0 meV per Hg higher. An order that turns over less often, as with two layers up and two down, or unevenly, as with one spin in four, lies closer to parallel spins, at +1.4 meV per Hg with the full k-points, but isn't counted as the best other state. At least one more order whose period is longer than the shortest in its direction lies closer too, and isn't counted either. The list leaves out further states, from +2.0 up."]}}